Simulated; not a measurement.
{"formula": "La2Co3IrAs4", "space_group": "P-4m2", "property": "Mössbauer parameters", "of": {"nucleus": "193Ir"}, "method": {"name": "r²SCAN", "program": "dft", "known_error": "These runs use the DFT code's usual PAW data, as the ground state did."}, "notes": ["The hyperfine field rests on the calculated magnetic order, leaves out its orbital and dipolar parts, which can be as large, and isn't given as a value. It has hardly been tested at this nucleus, and may be several times off.", "Spin–orbit coupling is left out, which can move the gradients at and beside Ir. In our tests it moved some heavy elements' by next to nothing, and Bi's in Bi₂Se₃ by over half.", "The gradients are those of the magnetic state, whose order, uneven filling of the orbitals or slight distortion can give a site a gradient or an asymmetry that the structure's symmetry forbids.", "The remaining notes are on the crystal's structure and ground state.", "r²SCAN puts the magnetic metals Cr, Fe and Co too low in energy beside many of their compounds, so one that has been made can seem unstable, most of all where that element is among its competing phases.", "r²SCAN can give a metal moments that are too large, or that the real one lacks, and can choose the wrong order."], "values": {"sites": {"Ir": {"isomer_shift_mm_per_s": -0.71, "quadrupole_splitting_mm_per_s": -0.63, "Vzz_1e21_V_per_m2": -4.1, "asymmetry": 0, "Vzz_axis": "along c", "contact_hyperfine_field_T": null}}}, "structure": {"cell": {"a": 4.243, "c": 9.527}, "sites": [["La", "2g", 0, 0.5, 0.2571], ["Co", "1a", 0, 0, 0], ["Co", "2g", 0, 0.5, 0.6086], ["Ir", "1b", 0.5, 0.5, 0], ["As", "1c", 0.5, 0.5, 0.5], ["As", "1d", 0, 0, 0.5], ["As", "2g", 0, 0.5, 0.861]], "relaxed_in": "r²SCAN", "starting_structure": "a calculated one from the Alexandria database"}, "ground_state": {"method": "r²SCAN", "program": "dft", "energy_above_hull_meV_per_atom": 118, "magnetic_order": "antiferromagnetic"}, "notes_on_the_results": {"notes": ["The parameters are for atoms at rest. Velocities are for the γ ray of 73 keV. The splitting has the sign of eQVzz, for the ground level's tabulated quadrupole moment Q of +751 mb (Stone, IAEA, INDC(NDS)-0833, 2021).", "At Ir the calculation gives a contact hyperfine field of zero.", "By Löwdin's projections in the DFT code, Ir's d orbitals hold 8.14 electrons, and dxy + dx²−y² − (dxz + dyz)/2 − dz² is −0.12, with z along the axis of Vzz. These counts move charge from anions to cations, so they compare only between sites with like neighbours, and to about 0.03 electron. A positive imbalance makes Vzz more positive, but uneven p orbitals, which aren't counted, often outweigh it.", "The isomer shift is against Ir metal, from the density at the nucleus by a straight line that is fitted to the measured shifts of 7 sites. So few sites make the known error itself unsure, and five of them are complex ions, which we calculated in salts of our own choice."]}, "run_times": {"this_property": ["r²SCAN single point with electric field gradients (20 atoms, 576 k-points, spin-polarised): 4.7 min on 16 vCPUs (Intel Xeon).", "r²SCAN single point with electric field gradients on a coarser k-mesh as a check (20 atoms, 256 k-points, spin-polarised): 4.1 min on 4 vCPUs (Intel Xeon).", "r²SCAN single point (20 atoms, 288 k-points, spin-polarised): 2.0 min on 16 vCPUs (AMD EPYC).", "Together these used 2.1 vCPU-hours."]}}